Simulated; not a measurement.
{"formula": "LiGaS2", "space_group": "Pna2_1", "property": "relaxed structure and ground state", "method": {"name": "optB86b-vdW", "program": "VASP 6.6.1", "in_general": "The crystal is relaxed with density functional theory in VASP, a plane-wave PAW code, using optB86b-vdW, a nonlocal van der Waals functional, with spin. DFT starts from a learned potential's guess (PET-MAD or PET-OMat) where that lies near the starting structure, and from the starting structure too where the guess goes far. A few collinear magnetic orders are tried wherever a moment survives, and the relaxation keeps the starting symmetry unless such an order lowers it. All this is at 0 K, for perfectly ordered crystals, without zero-point energy, spin–orbit coupling or a Hubbard U. VASP gives the energies, forces and stresses, and our own optimiser moves the atoms and the cell, with the stress corrected for the finite cutoff."}, "values": {"volume_Å3_per_atom": 20.08, "density_g_per_cm3": 2.91, "formation_energy_eV_per_atom": -1.077, "band_gap_eV": 2.97, "least_direct_gap_eV": 2.97, "magnetic_order": "none"}, "structure": {"cell": {"a": 6.543, "b": 7.851, "c": 6.254}, "sites": [["Li", "4a", 0.0855, 0.1223, 0], ["Ga", "4a", 0.0741, 0.626, 0.0035], ["S", "4a", 0.0686, 0.6188, 0.3719], ["S", "4a", 0.0925, 0.1338, 0.3863]], "relaxed_in": "optB86b-vdW", "starting_structure": "a measured one from the Crystallography Open Database", "before_relaxation": {"space_group": "Pna2_1", "cell": {"a": 6.513, "b": 7.863, "c": 6.218}, "sites": [["Li", "4a", 0.083, 0.123, 0], ["Ga", "4a", 0.0735, 0.626, 0.0068], ["S", "4a", 0.0662, 0.6164, 0.3734], ["S", "4a", 0.0944, 0.1367, 0.392]]}}, "measured": ["Measured at an unlisted temperature: a = 6.513 Å, b = 7.863 Å and c = 6.218 Å (Isaenko et al., Crystal Research and Technology 38, 379, 2003; COD 1531588). The relaxed volume is 0.9% larger. In the measured cell, the relaxed fractional coordinates put every atom within 0.04 Å of its measured place."], "notes_on_the_results": {"notes": ["Relaxed LiGaS₂: space group Pna2_1, 16 atoms in the primitive cell, 20.08 Å³ per atom, 2.91 g/cm³", "Neighbours: Li has 4 S at 2.40 to 2.43 Å [LiS₄ tetrahedron, angles 107 to 114°]. Ga has 4 S (1 at 2.29 and 3 at 2.30 Å) [GaS₄ tetrahedron]. S1 has 2 Ga at 2.29 and 2.30 Å and 2 Li at 2.40 and 2.41 Å. S2 has 2 Ga at 2.30 Å and 2 Li at 2.42 and 2.43 Å. The shortest Li–Ga distance is 3.74 Å, Ga–Ga 3.81 Å and Li–Li 3.84 Å.", "Formation energy: −1.077 eV per atom, from bcc Li (space group Im-3m), α-Ga (space group Cmce) and orthorhombic S₈ (space group Fddd).", "Magnetism: no moments survive from a start with parallel spins.", "Band gap (optB86b-vdW): 2.97 eV, direct, at Γ."]}, "run_times": {"this_calculation": ["VASP, optB86b-vdW single point, 2 runs (16 atoms): 31 s (3×3×3 k-mesh, spin-polarised, light settings) and 82 s (72 k-points) on 32 vCPUs (AMD EPYC).", "The learned potential PET-OMat, finite-difference Hessian to precondition DFT's relaxation (16 atoms): 13 s on 4 vCPUs (AMD EPYC).", "VASP, optB86b-vdW relaxation (16 atoms, 3×3×3 k-mesh, 3 steps): 57 s on 32 vCPUs (AMD EPYC).", "VASP, optB86b-vdW single point with band energies (16 atoms, 36 k-points, bands at 59 k-points): 76 s on 32 vCPUs (Intel Xeon).", "Together these used 2.2 vCPU-hours."]}}